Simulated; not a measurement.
{"formula": "Pd(IO3)2", "space_group": "Pbca", "property": "relaxed structure and ground state", "method": {"name": "LAK", "program": "VASP 6.6.1", "in_general": "The crystal is relaxed with density functional theory in VASP, a plane-wave PAW code, using LAK, a meta-GGA functional, with spin. DFT starts from a learned potential's guess (PET-MAD or PET-OMat) where that lies near the starting structure, and from the starting structure too where the guess goes far. A few collinear magnetic orders are tried wherever a moment survives, and the relaxation keeps the starting symmetry unless such an order lowers it. All this is at 0 K, for perfectly ordered crystals, without zero-point energy, spin–orbit coupling, a Hubbard U or long-range dispersion forces. VASP gives the energies, forces and stresses, and our own optimiser moves the atoms and the cell, with the stress corrected for the finite cutoff."}, "values": {"volume_Å3_per_atom": 15.69, "density_g_per_cm3": 5.37, "formation_energy_eV_per_atom": -0.425, "band_gap_eV": 1.49, "least_direct_gap_eV": 1.63, "magnetic_order": "none"}, "structure": {"cell": {"a": 6.032, "b": 6.228, "c": 15.034}, "sites": [["Pd", "4a", 0, 0, 0], ["I", "8c", 0.0409, 0.087, 0.3499], ["O", "8c", 0.1107, 0.6796, 0.6049], ["O", "8c", 0.1864, 0.0059, 0.4505], ["O", "8c", 0.2457, 0.7236, 0.2873]], "relaxed_in": "LAK", "starting_structure": "a measured one from the Crystallography Open Database", "before_relaxation": {"space_group": "Pbca", "cell": {"a": 5.839, "b": 6.037, "c": 15.071}, "sites": [["Pd", "4a", 0, 0, 0], ["I", "8c", 0.0369, 0.0905, 0.3486], ["O", "8c", 0.1213, 0.6716, 0.6045], ["O", "8c", 0.1838, 0.0044, 0.448], ["O", "8c", 0.2449, 0.7341, 0.2859]]}}, "measured": ["Measured at an unlisted temperature: a = 5.839 Å, b = 6.037 Å and c = 15.071 Å (Sun et al., Inorganic Chemistry, 2010; COD 4316838). The relaxed volume is 6.3% larger. In the measured cell, the relaxed fractional coordinates put every atom within 0.08 Å of its measured place."], "notes_on_the_results": {"notes": ["Relaxed Pd(IO₃)₂: space group Pbca, 36 atoms in the primitive cell, 15.69 Å³ per atom, 5.37 g/cm³", "Neighbours: Pd has 4 O (2 at 2.03 and 2 at 2.05 Å) [PdO₄ square]. I has 3 O (1 at 1.81, 1 at 1.82 and 1 at 1.85 Å) [IO₃ trigonal pyramid]. O1 has 1 I at 1.85 Å and 1 Pd at 2.05 Å (I–O–Pd 124°). O2 has 1 I at 1.82 Å and 1 Pd at 2.03 Å (I–O–Pd 139°). O3 has 1 I at 1.81 Å.", "The strongest bonds, judged by their lengths, form layers, and the shortest contact between those is I–O at 2.82 Å.", "Formation energy: −0.425 eV per atom, from fcc Pd (space group Fm-3m, ferromagnetic in LAK, unlike the real metal), solid I₂ (space group Cmce) and O₂ molecules.", "Magnetism: no moments survive from a start with parallel spins.", "Band gap (LAK): 1.49 eV, indirect, from the zone-boundary point k = (0.5, 0.5, 0.5) to a point near k = (0, 0.2, 0). The least direct gap is 1.63 eV, at a point near k = (0, 0.18, 0). Here k is in the reciprocal axes of the conventional cell."]}, "run_times": {"this_calculation": ["The learned potential PET-MAD, first guess at the structure, which DFT may not use (36 atoms): 17 s on 4 vCPUs (Intel Xeon).", "VASP, LAK single point (36 atoms, 12 k-points, spin-polarised, light settings): 11 min on 4 vCPUs (AMD EPYC).", "The learned potential PET-OMat, finite-difference Hessian to precondition DFT's relaxation, 2 runs (36 atoms): 10 to 11 s each on 4 vCPUs.", "VASP, LAK relaxation, 2 runs (36 atoms): 19 min (40 k-points, 4 steps) and 27 min (12 k-points, 12 steps) on 16 vCPUs (Intel Xeon).", "VASP, LAK single point with band energies (36 atoms, 18 k-points, bands at 68 k-points): 24 min on 16 vCPUs (Intel Xeon).", "Together these used 19 vCPU-hours."]}}